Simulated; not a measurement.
{"formula": "Sc10In3Te3", "space_group": "P-62m", "property": "Bader charges", "method": {"name": "r²SCAN, with Bader's analysis of the density", "program": "our DFT code", "known_error": "In our tests on over 100 crystals, our DFT code's and VASP's mean charges of an element differed by 0.01 e in the median, and by about 0.3 e at most, in perchlorates, where our DFT code's match a calculation with all the electrons."}, "notes": ["Sites are numbered by element in the order of the structure's list, and are given only where an element's atoms differ by 0.05 e or more.", "A Bader charge is not an oxidation state: in a salt it's usually smaller, and in an alloy it also counts how the atoms share the space.", "Our own script averages the atoms' charges, and gives any maximum of the density on a bond between two like atoms of a non-metal or metalloid to those atoms.", "Electrons between the atoms, as in an electride, count as an atom's unless the density has a maximum there.", "The values leave out spin–orbit coupling."], "caution": "The crystal's structure or ground state is in some doubt; see the notes after the results.", "structure": {"cell": {"a": 8.456, "c": 5.984}, "sites": [["Sc", "3f", 0.2368, 0, 0], ["Sc", "3g", 0.76, 0, 0.5], ["Sc", "4h", "1/3", "2/3", 0.2488], ["In", "3f", 0.6097, 0, 0], ["Te", "3g", 0.389, 0, 0.5]], "relaxed_in": "r²SCAN", "starting_structure": "a calculated one from the Alexandria database"}, "values": {"mean_charges_e": {"Sc": 1.24, "In": -2.29, "Te": -1.85}, "charges_of_unlike_sites_e": {"Sc1": 1.28, "Sc2": 1.17, "Sc3": 1.27}, "mean_basin_volumes_Å3": {"Sc": 14.7, "In": 37.8, "Te": 36.6}}, "ground_state": {"method": "r²SCAN", "program": "our DFT code", "energy_above_hull_meV_per_atom": 35, "magnetic_order": "antiferromagnetic"}, "notes_on_the_results": {"notes": ["The remaining notes are on the crystal's structure and ground state.", "DFT often gives a metal weak moments that the real one lacks, so this one's may not be real."]}, "run_times": {"this_property": ["Our DFT code, r²SCAN single point with Bader charges (16 atoms, 324 k-points, spin-polarised): 81 s on 16 vCPUs (AMD EPYC)."]}}